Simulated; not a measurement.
{"formula": "Na3Sr3GaP4", "space_group": "P6_3mc", "property": "large polarons", "method": {"name": "r²SCAN+rVV10, by Fröhlich's model and Feynman's solution of it, from the band masses, the Born charges and the vibrations at Γ, with the response to a field in r²SCAN", "program": "dft", "known_error": "In our tests on six simple semiconductors and halides, the electrons' coupling lay within 20% of the value that follows from measurements in five (listed by Devreese, arXiv:cond-mat/0004497) and was half of it in CuCl (whose measured phonon we took from memory), and holes, edges of d or f bands and compounds of Pb, Bi or Po weren't tested."}, "notes": ["Masses are in electron masses, at the polar phonons' energy from each band edge, and α is the Fröhlich coupling. The model leaves out short-range forces, which can trap a carrier whatever its α."], "caution": "Some of these results are doubtful; see the notes after them.", "values": {"electron_frohlich_coupling": 0.873, "electron_polaron_binding_meV": 28, "electron_polaron_mass_m_e": 0.33, "hole_frohlich_coupling": 1.29, "hole_polaron_binding_meV": 42, "hole_polaron_mass_m_e": 0.68, "mean_longitudinal_polar_phonon_meV": 32}, "structure": {"cell": {"a": 9.335, "c": 7.356}, "sites": [["Na", "6c", 0.1342, 0.8658, 0], ["Sr", "6c", 0.4775, 0.5225, 0.3311], ["Ga", "2b", "1/3", "2/3", 0.7061], ["P", "2b", "1/3", "2/3", 0.0445], ["P", "6c", 0.1904, 0.8096, 0.6117]], "relaxed_in": "r²SCAN+rVV10", "starting_structure": "a measured one from the Crystallography Open Database"}, "ground_state": {"method": "r²SCAN+rVV10", "program": "dft", "energy_above_hull_meV_per_atom": 0, "magnetic_order": "none"}, "notes_on_the_results": {"notes": ["ε∞ is 6.64 and ε₀ is 14.0, and 1/ε∞ − 1/ε₀, as a mean over directions, is 0.0790. The longitudinal polar modes that screen most lie between 20 and 41 meV.", "Electrons, at Γ: the conductivity mass is 0.28, and α uses ⟨√m⟩² = 0.28. Summed over the polar modes, α is 0.87, and with a mean phonon of 32 meV the length √(ħ/2mω) is 20.6 Å. The polaron is bound by 28.2 meV, and its mass is 0.33.", "Holes, at Γ: the conductivity mass is 0.49, and α uses ⟨√m⟩² = 0.61. Summed over the polar modes, α is 1.29, and with a mean phonon of 32 meV the length √(ħ/2mω) is 14.0 Å. The polaron is bound by 41.9 meV, and its mass is 0.68. With the band's anisotropy, the coupling is taken to add to the polaron's mass as α = 1.75 would in a round band. By direction and band, the masses run from about 0.19 to 1.2 or more, so one mass stands for them only roughly.", "With so narrow a calculated gap, ε∞ and a light band's mass can be far off, and the polarons' values with them.", "The remaining notes are on the crystal's structure and ground state.", "At its size, the gap in r²SCAN+rVV10 is typically 20 to 40% too narrow, by our tests, and can be under half the real one."]}, "run_times": {"this_property": ["r²SCAN+rVV10 finite-difference Γ-point phonons with their ground state (22 atoms, 80 k-points): 3.4 min on 16 vCPUs (AMD EPYC).", "r²SCAN DFPT permittivity and Born charges with their ground state (22 atoms, 80 k-points, further k-points of its own for the field's response): 71 s on 16 vCPUs (AMD EPYC).", "r²SCAN+rVV10 single point with band energies (22 atoms, 3×3×3 k-mesh, bands at 42 k-points): 22 s on 16 vCPUs (AMD EPYC).", "Together these used 79 vCPU-minutes."]}}